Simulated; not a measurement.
{"formula": "MgMnB4", "space_group": "Cmmm", "property": "magnetic ordering temperature, exchange couplings and magnons", "method": {"name": "r²SCAN linear response, with a classical Monte Carlo", "program": "The DFT code and UppASD 6.0.2"}, "notes": ["These values belong to the calculated collinear order, which may well not be the real one, and another order would have others.", "The spins are turned slightly, with all the electrons free to relax, and the energy is mapped on E = −Σ J e·e over pairs of unit vectors, so a positive J favours parallel spins.", "The Curie–Weiss temperature is much rougher than an ordering temperature, and can have the wrong sign where couplings compete.", "A coupling's neighbours are the number of such pairs that an atom of its first site has, on average.", "The remaining notes are on the crystal's structure and ground state.", "r²SCAN can give a metal moments that are too large, or that the real one lacks, and can choose the wrong order."], "caution": "Some of these results are doubtful; see the notes after them.", "structure": {"cell": {"a": 7.128, "b": 9.15, "c": 3.201}, "sites": [["Mg", "4i", 0, 0.1962, 0], ["Mn", "4g", 0.3265, 0, 0], ["B", "4h", 0.1234, 0, 0.5], ["B", "4j", 0, 0.406, 0.5], ["B", "8q", 0.2245, 0.3412, 0.5]], "relaxed_in": "r²SCAN", "starting_structure": "a calculated one, made by putting other elements into a structure from the Materials Project or the Crystallography Open Database and relaxing it with the learned potential PET-OMat"}, "values": {"neel_temperature_K": 315, "mean_field_temperature_K": 560, "curie_weiss_temperature_K": -124, "model_keeps_the_order": true, "magnon_bandwidth_meV": 175, "fastest_magnon_speed_km_per_s": 55, "slowest_magnon_speed_km_per_s": 40, "mean_spins_with_what_they_induce_μB": {"Mn": 1.64}, "chief_couplings": [{"pair": "Mn–Mn", "distance_Å": 2.47, "neighbours": 1, "spins": "opposed", "J_meV": -88.9}, {"pair": "Mn–Mn", "distance_Å": 3.2, "neighbours": 2, "spins": "parallel", "J_meV": 4.1}, {"pair": "Mn–Mn", "distance_Å": 4.05, "neighbours": 2, "spins": "opposed", "J_meV": 6.7}, {"pair": "Mn–Mn", "distance_Å": 5.65, "neighbours": 2, "spins": "opposed", "J_meV": -4.6}, {"pair": "Mn–Mn", "distance_Å": 5.69, "neighbours": 4, "spins": "opposed", "J_meV": -4.5}, {"pair": "Mn–Mn", "distance_Å": 5.8, "neighbours": 4, "spins": "parallel", "J_meV": 2.7}, {"pair": "Mn–Mn", "distance_Å": 6.62, "neighbours": 8, "spins": "parallel", "J_meV": 2.0}]}, "ground_state": {"method": "r²SCAN", "program": "dft", "energy_above_hull_meV_per_atom": 7, "magnetic_order": "antiferromagnetic"}, "notes_on_the_results": {"notes": ["In this calculation it is a metal.", "All of one atom's couplings add up to: Mn +145 meV. In such a sum each counts as positive where it favours this order. The model fades them out between 12 and 24 Å, and each sum is of the faded ones, though the chief couplings are given whole. In the model, parallel spins lie 88 meV per spin above this order, with the structure held.", "In the model this order is stable against every small turn, so no spiral, canting or other order lies lower.", "The magnons are from linear spin-wave theory without anisotropy. The higher magnons would be broadened by the electrons' spin flips.", "The response is on a k-mesh of 1,024 points, with a smearing of 0.1 eV.", "A metal's distant couplings converge slowly. In our test on 142 metals of up to 16 atoms, by the force theorem, a k-mesh 1.5 times as fine, with the couplings faded out by 36 Å, changed the mean-field temperature by a median 1%. It changed those stiffnesses and magnon speeds that we would give as values by a median 3%, and one in ten by over 14%, and it reversed the order's stability against small turns in 9 of the metals.", "The remaining notes are on the crystal's structure and ground state.", "The crystal lies 7 meV per atom above another structure of this formula, one from OQMD in space group Pbam."]}, "run_times": {"this_property": ["r²SCAN single point (12 atoms, 144 k-points, spin-polarised, light settings): 12 s on 4 vCPUs (AMD EPYC).", "r²SCAN single point with exchange couplings (12 atoms, 1,024 k-points, spin-polarised): 12 min on 8 vCPUs (Intel Xeon).", "UppASD, classical Heisenberg Monte Carlo temperature scan with the model's ground state and spin waves (2 spins and 1,109 couplings per cell, supercells of some thousands of spins): 7.4 min on 2 vCPUs (AMD EPYC).", "Together these used 1.9 vCPU-hours."]}}